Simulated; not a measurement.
{"formula": "Mn15CrO32", "space_group": "C2/m", "property": "effective masses", "method": {"name": "r²SCAN+U without spin–orbit coupling or phonons, as the bare bands' conductivity masses, averaged over each edge's carriers at 300 K", "program": "The DFT code and BoltzTraP2 26.3.1"}, "notes": ["A carrier's mass is the harmonic mean over directions.", "The distance to the next band is the least at one k-point, among the states within 0.1 eV of the edge.", "A density-of-states mass is that of one band with both spins which would hold as many carriers.", "The moments are held in their order, which a real crystal may have lost at 300 K. Another order, even of nearly the same energy, can halve or double a heavy mass.", "Values are capped at 50 mₑ. A heavier mass is only rough, and the interpolation's noise can make it far too light.", "The calculated cell is nearly 4 copies of a smaller one. That folds the bands, so the next band can be the same one, brought from another wavevector.", "These masses can depend strongly on the U, and with the same U two codes differed by a quarter in one of our tests. Real carriers in such a crystal may hop as small polarons, which are left out.", "The remaining notes are on the crystal's structure and ground state.", "In our tests on oxides, the gap in r²SCAN with a U missed measured ones by 0.5 eV on average, and was about as often too wide as too narrow.", "r²SCAN+U can choose the wrong magnetic order, or give one to a crystal that really has none."], "caution": "Some of these results are doubtful; see the notes after them.", "structure": {"cell": {"a": 11.427, "b": 11.419, "c": 9.89, "beta": 125.24}, "sites": [["Mn", "2a", 0, 0, 0], ["Mn", "4f", 0.25, 0.25, 0.5], ["Mn", "4h", 0, 0.2505, 0.5], ["Mn", "4i", 0.2494, 0, 1], ["Mn", "8j", 0.2498, 0.1249, 0.25], ["Mn", "8j", 0.2493, 0.1253, 0.7494], ["Cr", "2b", 0, 0.5, 0], ["O", "4i", 0.132, 0, 0.2355], ["O", "4i", 0.1463, 0, 0.7643], ["O", "4i", 0.3528, 0, 0.2353], ["O", "4i", 0.3658, 0, 0.7636], ["O", "8j", 0.1317, 0.1399, 0.5139], ["O", "8j", 0.1319, 0.1107, 0.0146], ["O", "8j", 0.132, 0.2506, 0.7353], ["O", "8j", 0.1325, 0.3608, 0.5145], ["O", "8j", 0.134, 0.3898, 0.0158], ["O", "8j", 0.1471, 0.2501, 0.2647]], "relaxed_in": "r²SCAN+U (U = 1.7 eV on Mn and 1 eV on Cr)", "starting_structure": "a calculated one from the Materials Project"}, "values": {"electron_mass_mₑ": 19, "electron_masses_by_direction_mₑ": {"along a": 14, "along b": 14, "normal to the ab plane": "over 50"}, "electron_density_of_states_mass_mₑ": 5.7, "effective_density_of_conduction_states_at_300_K_per_cm3": 3.4e+20, "distance_to_the_next_conduction_band_of_its_spin_eV": 1.11, "distance_to_the_conduction_bottom_of_the_other_spin_eV": 1.08, "hole_mass_mₑ": 20, "hole_masses_by_direction_mₑ": {"at 8° from [10−1]": 15, "along b": 23, "at 2° from [101]": 27}, "hole_density_of_states_mass_mₑ": 9.9, "effective_density_of_valence_states_at_300_K_per_cm3": 7.9e+20, "distance_to_the_next_valence_band_of_its_spin_eV": 0.0, "distance_to_the_valence_top_of_the_other_spin_eV": 0.57}, "ground_state": {"method": "r²SCAN+U", "program": "dft", "energy_above_hull_meV_per_atom": 80, "magnetic_order": "ferromagnetic"}, "notes_on_the_results": {"notes": ["Electrons: 13.6 mₑ along a, 14.2 along b and 86 normal to the ab plane, with a harmonic mean of 19.3. Their density-of-states mass, that of one band with both spins which would hold as many carriers as all their valleys do, is 5.65 mₑ. At the edge's own wavevector, the next band of its spin lies 1.65 eV higher. Among the states within 0.1 eV of the edge, that vertical distance falls to about 1.11 eV. The other spin's edge lies about 1.08 eV higher.", "The gap of these bands, 0.89 eV, is well under HSE06's, 2.36, but HSE06 can overstate the gaps of such compounds, so either may be the nearer.", "The remaining notes are on the crystal's structure and ground state.", "The gap depends on the magnetic order: on the k-points of the final runs in r²SCAN+U, an order with opposed spins at +2.2 meV per Mn or Cr atom has a gap about 0.3 eV wider than the given order's."], "on_the_method": {"known_error": "We have no test on magnets or on bands as narrow as its electrons' and holes', whose masses depend strongly on the functional and the U, and whose real carriers often hop as small polarons."}}, "run_times": {"this_property": ["r²SCAN+U single point with band energies, 6 runs (48 atoms, 80 k-points, spin-polarised): from 78 s (bands at 37 k-points) to 3.3 min (bands at 160 k-points) on 16 vCPUs, summing to 14 min.", "BoltzTraP2, band interpolation and Boltzmann transport (48 atoms, 11 bands, 158 irreducible k-points): 5 s on 4 vCPUs (AMD EPYC).", "Together these used 3.7 vCPU-hours."]}}